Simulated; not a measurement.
{"property": "binding of a point defect to a dislocation", "host": "AlSb", "host_structure": "zinc-blende", "dislocation": "30° Shockley partial", "burgers_vector": "1/6⟨112⟩, 2.52 Å long", "line": "⟨110⟩", "glide_plane": "{111}", "core": "Sb core", "form": "glide set, with its core atoms paired along the line", "defect": "Al vacancy", "series": ["Substitutes for Al, and its vacancy, at the 30° Shockley partial (Sb core) in AlSb, by defect", "Al vacancy at the dislocations of AlSb, by dislocation"], "definition": "The defect's energy in the perfect crystal less that at its best place found at the core, each over the same cell without it, so that a positive value means attraction. The defect is defined by the atoms added and removed, and may take any shape. The main value has the Fermi level at the middle of each method's own gap, and on each side the charge that HSE06 makes stable there, among those found. The cores' own bands keep their filling.", "cell": "A periodic cell of 576 atoms, 17.5 Å long along the line, has two straight dislocations of opposite sign, joined by a ribbon of intrinsic stacking fault. Each lies 21 Å from the nearest other, and the cell was strained to cancel its mean stress, except along the line. The two cores are chemically unlike, and can carry opposite charges, which shifts each one's electrostatic potential. One dislocation takes the defect.", "method": "Plane-wave PAW DFT in our DFT code, at 0 K, with no vibrations or spin–orbit coupling. Every run has a cutoff of 330 eV (the middle of its fade, and below the program's default for many elements), with our DFT code's larger frozen core for Sb, and Gaussian smearing of 0.01 eV. r²SCAN relaxed the structures, at its own lattice. The values in HSE06 and a dielectric-dependent r²SCAN hybrid (9.7% exact exchange, which is 1/ε∞ in r²SCAN) are single points on those. Each supercell's energy follows our DFT code's search for lower electronic states, magnetic ones included. The reference is a perfect supercell of 576 atoms with the same length along the line. Forces are under 0.02 eV/Å, at the k-point (¼, ¼, ¼). Charged cells have Kumagai and Oba's correction, with r²SCAN's static permittivity (a mean of 11.6), and the two cells are aligned by the potential at the atoms farthest from the cores. A charge counts only where our own test finds its carriers bound to the defect, and not spread through the cell or along a core. A carrier that only a hybrid's own relaxation would trap is missed.", "search": "At the core the learned potential PET-MAD made 68 relaxations, from unlike sites and from random leaps. At each charge of the main search another learned potential relaxed 48 starts. In 164 more in all, a neighbour had filled the vacancy. DFT relaxed 26 structures: the lowest of those and some sites picked for their strain or bonding, and at other charges its own lowest and some with a bond opened. The perfect crystal was searched likewise, with 7 in DFT.", "known_errors": "This kind of calculation missed its small check against measurements. In Si, r²SCAN binds neutral O 44% and neutral B 90% more strongly than measured, and neutral Au 53% more weakly, though measurements average over sites. A weaker check of sites, mostly against images of nitride alloys, passed with 9 of 10: in eight cases in GaN, AlN and diamond (four from one experiment) r²SCAN puts the solute on the observed side of the core, as its size alone would, and in GaN it picks the dislocation that gathers more Al, but not the one that gathers more Mg. Binding energies in other hosts, and the charge levels, are unchecked. In 15 repeats, a cell with 1.8 times the atoms changed r²SCAN's binding by 0.025 eV (3%) on average, and by up to 0.08 eV (20%) for a charged dopant in GaAs. In 5, a longer line changed it by 0.016 eV (1%) on average. In 29 random cases, two searches from different seeds, one twice as wide and neither with exchanges of atoms, gave main values within 0.05 eV in 25. For a vacancy and an interstitial in SiC they differed by 0.6 and 0.7 eV (19 and 66%). In 6 cases the energy at some charge differed by over 0.1 eV, so the other charges and the levels are less sure. On 67 bindings in 14 semiconductors, r²SCAN in VASP differed by 0.024 eV (2%) on average, and at most by 0.18 eV (43%), for Cu in InP. That leaves out five in which VASP ended in another spin state, and those in which it gave no value. In 58 tests of r²SCAN, PBEsol and RPBE on small cells, these settings gave forces within 0.5% of those at 600 eV with the default cores.", "doubts": ["A charged defect's binding here includes the electrostatic potential of a charged line, which depends on the distance to the other core, and in a real crystal on its screening."], "charge": {"at_the_core": -2, "in_the_perfect_crystal": -2}, "binding_energy_eV": {"r²SCAN": 1.08, "HSE06": 1.12, "dielectric-dependent r²SCAN hybrid": 1.13}, "agreement": "All find attraction. They span 0.05 eV, or 5% of their mean size.", "by_charge": {"+3": {"r²SCAN at the core": "leaves holes in a band", "r²SCAN in the perfect crystal": "not calculated"}, "+1": {"r²SCAN at the core": "1 Al + 2 Sb at 2.31–2.61 Å from the defect's middle, 0.0 μB", "r²SCAN in the perfect crystal": "2 Al + 1 Sb at 2.14–2.39 Å from the defect's middle, 0.0 μB, and metastable, as freeing carriers to a band gains 0.21 eV"}, "0": {"r²SCAN at the core": "4 Sb at 2.45–2.66 Å from the defect's middle, 1.0 μB", "r²SCAN in the perfect crystal": "4 Sb at 2.51–2.53 Å from the defect's middle, 3.0 μB", "binding_eV": {"r²SCAN": 1.03, "HSE06": 1.11}}, "−1": {"r²SCAN at the core": "4 Sb at 2.46–2.63 Å from the defect's middle, 0.0 μB", "r²SCAN in the perfect crystal": "4 Sb at 2.42–2.47 Å from the defect's middle, 0.0 μB", "binding_eV": {"r²SCAN": 1.08, "HSE06": 1.18}}, "−2": {"r²SCAN at the core": "4 Sb at 2.45–2.65 Å from the defect's middle, 1.0 μB", "r²SCAN in the perfect crystal": "4 Sb at 2.38–2.56 Å from the defect's middle, 1.0 μB", "binding_eV": {"r²SCAN": 1.08, "HSE06": 1.12}}, "−3": {"r²SCAN at the core": "4 Sb at 2.45–2.55 Å from the defect's middle, 0.0 μB", "r²SCAN in the perfect crystal": "4 Sb at 2.38 Å from the defect's middle, 0.0 μB", "binding_eV": {"r²SCAN": 0.98, "HSE06": 1.02}}}, "charge_levels": {"about": "Transitions between the charges that count, in eV above the perfect crystal's valence edge, so with no shallow, hydrogen-like ones. HSE06 has only the charges that r²SCAN makes stable in or near its gap, at the core or in the crystal. The core's are given only within the window in which the clean core stays neutral, as judged by the clean array's bands and by opening a bond to trap two carriers.", "r²SCAN": {"crystal's_gap": 1.52, "in_the_perfect_crystal": {"0/−1": 0.31, "−1/−2": 0.53, "−2/−3": 0.8}, "window": [0.14, 0.78], "at_the_core": {"0/−1": 0.26, "−1/−2": 0.53}, "binding_eV_with_the_Fermi_level_at_the_window's_ends": [1.03, 1.08]}, "HSE06": {"crystal's_gap": 1.79, "in_the_perfect_crystal": {"+1/0": 0.23, "0/−1": 0.48, "−1/−2": 0.64, "−2/−3": 0.94}, "window": [0.14, 1.01], "at_the_core": {"+1/0": 0.37, "0/−1": 0.41, "−1/−2": 0.7}, "binding_eV_with_the_Fermi_level_at_the_window's_ends": [1.25, 1.05]}}, "by_place": {"about": "r²SCAN's binding at each unlike place that it relaxed, with the charge −3 there and in the perfect crystal.", "columns": ["x from the core's middle (Å)", "y", "the clean site's volume (% over the crystal's)", "nearest atoms", "binding (eV)"], "rows": [[2.1, 0.0, 7.0, "4 Sb at 2.45–2.55 Å from the defect's middle", 0.98], [-2.4, 0.0, 6.5, "4 Sb at 2.44–2.51 Å from the defect's middle", 0.94], [2.3, 0.0, -0.9, "4 Sb at 2.22–2.50 Å from the defect's middle", 0.82], [-0.2, -3.7, -0.3, "4 Sb at 2.27–2.45 Å from the defect's middle", 0.6], [-9.6, 10.8, 0.1, "4 Sb at 2.38–2.40 Å from the defect's middle", -0.02, "between the dislocations"]]}, "structures_in_r²SCAN": {"about": "Of the main states. Atoms are given in Å from the middle of the defect, with z along the line, and at the core y normal to {111}. The crystal's nearest neighbours are 2.68 Å apart.", "clean_core": {"period_ang": 8.74, "in_8.74_ang_of_line": {"rings_of_3_4_5_or_7_atoms": {"5": 3}, "atoms_without_their_four_usual_neighbours": {"Sb bonded to 3 Al and 1 Sb": 2}}, "shortest_and_longest_bonds_ang": {"Al–Sb": [2.63, 2.77], "Sb–Sb": [2.93, 2.93]}, "least_and_greatest_bond_angle_deg": [92, 124]}, "at_the_core": {"ang_from_the_core's_middle": 2.4, "side": "level with its middle", "clean_site's_Voronoi_volume_percent_over_the_crystal's": 6.5, "clean_site's_neighbours": {"Sb": 4}, "electron's_potential_energy_at_the_clean_site_over_the_far_atoms'_eV": -0.36, "nearest_atoms": "4 Sb at 2.45–2.65 Å from the defect's middle", "ang_off_its_site": 0.0, "host_atoms_that_moved_over_0.3_bonds": 0, "moment_added_to_the_cell_muB": 1.0, "charge_correction_eV": 0.23, "atoms": ["Sb -1.12 -0.81 2.02", "Sb 0.40 2.38 0.69", "Sb 1.98 -0.99 -1.21", "Sb -1.30 -1.01 -2.07", "Al -0.86 3.45 -1.43", "Al -3.75 -0.01 -1.86", "Al 2.16 -3.59 -0.46", "Al -0.14 -0.02 -4.23", "Al -1.49 -3.46 2.14", "Al -3.61 -0.05 2.44", "Al -0.27 0.00 4.44", "Al 4.46 -0.04 -0.81", "Sb -0.31 -4.53 -0.08", "Al -0.88 3.56 2.70", "Al -1.51 -3.65 -2.27", "Sb 0.30 2.61 -3.73", "Al 2.80 3.49 0.95", "Sb -3.47 2.66 -1.64", "Sb 2.24 -1.16 -4.09"]}, "in_the_perfect_crystal": {"nearest_atoms": "4 Sb at 2.38–2.56 Å from the defect's middle", "ang_off_its_site": 0.0, "host_atoms_that_moved_over_0.3_bonds": 0, "moment_added_to_the_cell_muB": 1.0, "charge_correction_eV": 0.24, "atoms": ["Sb -2.23 -0.82 -0.05", "Sb 0.03 2.38 -0.06", "Sb 1.15 -0.82 1.93", "Sb 1.20 -0.85 -2.10", "Al -1.18 3.49 2.04", "Al -3.69 -0.06 2.04", "Al 0.08 -0.06 4.24", "Al -3.74 -0.05 -2.08", "Al -2.55 -3.44 0.01", "Al 2.40 3.55 0.01", "Al 3.66 -0.05 2.22", "Al -1.20 3.55 -2.08", "Al 1.27 -3.44 2.22", "Al 1.23 -3.52 -2.13", "Al 3.73 0.02 -2.13", "Al -0.02 0.01 -4.32"]}}, "run_times": ["r²SCAN relaxation of the host alone in the dipole's cell, with a search for lower electronic states, in our DFT code (576 atoms): 37 s on one H100.", "a search of a defect's sites and shapes, with the learned potential PET-MAD, 2 runs (576 atoms): 131 to 200 s each on 16 vCPUs (AMD EPYC, Intel Xeon).", "r²SCAN relaxation of the defect in the dipole's cell, with a search for lower electronic states, in our DFT code, 26 runs (575 atoms): 35 to 209 s each on one H100.", "relaxations with a learned potential, and not DFT, 22 runs (575 atoms): 2 to 14 s each on one shared H100.", "HSE06 single point of the defect in the dipole's cell, with a search for lower electronic states, in our DFT code, 5 runs (575 atoms): 63 to 68 s each on one H100.", "HSE06 single point of the host alone in the dipole's cell, with a search for lower electronic states, in our DFT code (576 atoms): 66 s on one H100.", "r²SCAN relaxation of carriers that the clean core traps, in the dipole's cell, with a search for lower electronic states, in our DFT code, 2 runs (576 atoms): 40 to 42 s each on one H100.", "HSE06 single point of carriers that the clean core traps, in the dipole's cell, with a search for lower electronic states, in our DFT code (576 atoms): 70 s on one H100.", "dielectric-dependent r²SCAN hybrid single point of the defect in the dipole's cell, with a search for lower electronic states, in our DFT code (575 atoms): 95 s on one H100.", "dielectric-dependent r²SCAN hybrid single point of the host alone in the dipole's cell, with a search for lower electronic states, in our DFT code (576 atoms): 89 s on one H100.", "r²SCAN relaxation of the host alone in the perfect supercell, with a search for lower electronic states, in our DFT code (576 atoms): 31 s on one H100.", "r²SCAN relaxation of the defect in the perfect supercell, with a search for lower electronic states, in our DFT code, 7 runs (575 atoms): 35 to 540 s each on one H100.", "HSE06 single point of the defect in the perfect supercell, with a search for lower electronic states, in our DFT code, 5 runs (575 atoms): 61 to 90 s each on one H100.", "HSE06 single point of the host alone in the perfect supercell, with a search for lower electronic states, in our DFT code (576 atoms): 67 s on one H100.", "dielectric-dependent r²SCAN hybrid single point of the defect in the perfect supercell, with a search for lower electronic states, in our DFT code (575 atoms): 98 s on one H100.", "dielectric-dependent r²SCAN hybrid single point of the host alone in the perfect supercell, with a search for lower electronic states, in our DFT code (576 atoms): 93 s on one H100."]}